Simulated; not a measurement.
{"material": "amorphous SiO₂/largely crystalline HfO₂ with an oxide layer of Bi, at 3.6×10¹⁴ cations/cm²", "family": "thinner and thicker dipole layers between amorphous silica and largely crystalline hafnia", "design": {"dopant": "Bi", "codopant": null, "share": 50, "cations": 4}, "added_cations_1e14_per_cm2": {"Bi": 3.63}, "method": "Learned potentials made this structure. NEP89 quenched the two films, and PET-MAD relaxed them, and then, with every mass set to 25 u, melted the middle of the stack at 5000 K, held it at 3200 K for 4.5 ps, cooled it to 1400 K in 9 ps and then to 100 K, and relaxed it. r²SCAN at 500 eV (PAW, Γ point, dipole correction) then relaxed it for up to 12 steps, towards 0.12 eV/Å. Atoms tagged 0 stayed where the potentials put them, and those tagged 2 moved as one body. The undoped stacks' and crystalline oxides' values were calculated beforehand in the DFT code, with the same PAW files. A threshold shift is the vacuum step of a blank, which is the same stack with a layer of HfO₂, less this stack's. The blank's layer has as many cations as this one. What HSE06 adds to the blank is taken from a blank with eight. No cell was tested for whether bonds still join the silica to the hafnia.", "check_against_measurements": "At this dose the method failed its check. With La, Al and Y, mean shifts from the blank were 0.165 V off, where predicting no shift gives 0.166, though the three came out in the measured order. From the stack with no layer, which wasn't the check's zero, they were 0.05 V off. The measured values were interpolated or scaled from other doses, and the other elements and quantities are unchecked at this one. No measured shift was compared for Bi.", "limits": "There is no silicon channel, gate metal or fixed charge, and the layer was put at the interface by hand. The potentials have no explicit long-range electrostatics. PET-MAD's energies favour large dipoles more than r²SCAN's do, so it probably exaggerates differences between layers. The slab's free faces can set its gap. The melt's height is fixed by an assumed volume for each oxide, which the added thickness mostly repeats.", "note": "This is one small glass. Its step scatters from glass to glass by 0.6 to 1.2 V, depending on the layer, so only the mean of many is a prediction. A state's shares are as the DFT code divides it among the atoms, and another division would give other shares.", "zero_of_the_shifts": "The blank only adds HfO₂ to HfO₂, which should shift nothing, yet its vacuum step lies 0.21 ± 0.05 V from that of the stack with no layer, for an unknown cause. So the zero of these shifts is unsure by about that much, and those from the blank were mostly more negative than the measured ones.", "threshold_shift_of_all_cells_V": {"mean": -0.483, "standard_error": 0.069, "cells": 128, "mean_from_the_stack_with_no_layer": -0.269}, "r2SCAN": {"vacuum_step_hafnia_less_silica_eV": -1.905, "slab_gap_eV": 3.248, "highest_filled_state_shares": {"O": 0.79, "Si": 0.02, "Hf": 0.01, "Bi": 0.17}, "lowest_empty_state_shares": {"O": 0.43, "Si": 0.02, "Hf": 0.02, "Bi": 0.53}, "threshold_shift_V": 0.442, "largest_force_left_eV_per_angstrom": 0.572, "dopants": {"Bi": {"effective_coordination_number": 3.86, "oxygen_bond_angstrom": 2.221, "share_of_its_oxygens_on_Si": 0.38, "share_of_its_oxygens_on_Hf": 0.77}}, "Si_O_Si_bridges": 43, "oxygens_on_one_Si": 10, "O_O_bonds": 0}, "structure_from_the_learned_potentials": {"cell_angstrom": [10.5, 10.5, 28.0], "elements": "O Si O Si O O Si Si O Si O Si O O O O Si O O O O Si Si O O O Si O O O O O Si O O O O Si O O O O Si O O Si Si Si O O O Si O O Si O O O O O O Si Si O O O O O Si Si Si Si O O O O O Hf O Hf O Hf O O O O Hf O O O Hf O O O Hf Hf O O O O O Hf O O O Hf O O O O O Hf Hf Hf Hf Hf Hf O O Hf O O O O Hf Hf O Hf O O Hf O Hf O O O O Hf Hf Hf O O O O O O O Bi Bi O Bi Bi O O", "tags": "1100011110000011101010000110011010101000100101000000110010011111111111001212111211112212122112111112212212221221121221222122121222221111221212111111111111", "positions_angstrom": [[5.445, 8.686, 15.221], [6.569, 2.126, 11.169], [5.775, 4.204, 5.575], [0.482, 7.724, 6.218], [7.397, 4.171, 7.585], [2.81, 3.761, 10.014], [6.042, 9.882, 11.129], [4.034, 8.64, 14.329], [6.114, 3.377, 12.068], [7.151, 4.893, 6.138], [1.87, 5.605, 8.454], [2.647, 4.184, 8.464], [4.549, 8.046, 6.476], [10.038, 4.964, 7.45], [6.846, 2.607, 9.654], [5.384, 6.309, 11.073], [5.919, 7.215, 9.88], [0.224, 9.252, 5.674], [7.507, 7.645, 9.753], [6.677, 8.81, 7.589], [5.489, 0.903, 11.333], [1.114, 0.074, 6.127], [10.056, 5.0, 5.819], [2.691, 8.866, 8.38], [0.391, 0.531, 7.495], [1.35, 4.12, 12.274], [2.81, 3.782, 11.647], [0.072, 7.45, 7.794], [1.223, 1.496, 5.346], [9.989, 5.955, 9.902], [9.442, 9.867, 11.682], [8.544, 4.627, 5.314], [2.464, 8.813, 10.028], [0.797, 4.043, 5.338], [3.2, 2.345, 12.199], [3.434, 2.932, 5.63], [7.151, 10.238, 9.967], [5.918, 7.465, 7.108], [4.088, 4.281, 7.729], [10.306, 6.548, 5.336], [3.97, 10.052, 13.581], [8.363, 1.619, 7.68], [0.286, 5.98, 8.475], [0.014, 1.82, 12.155], [2.669, 10.062, 6.18], [9.336, 6.024, 11.413], [9.507, 0.617, 8.302], [7.537, 9.067, 8.935], [5.611, 6.534, 8.4], [2.092, 7.518, 6.167], [8.942, 9.605, 8.407], [4.738, 3.371, 6.532], [8.008, 1.613, 11.795], [9.808, 1.21, 9.777], [7.131, 2.637, 8.07], [1.788, 3.089, 7.592], [9.428, 4.392, 11.826], [5.706, 2.26, 7.303], [6.842, 6.506, 6.17], [7.851, 6.223, 12.072], [2.902, 10.148, 10.812], [9.395, 0.938, 11.299], [3.959, 6.615, 11.835], [5.243, 8.708, 10.258], [3.56, 5.104, 12.217], [3.003, 7.414, 10.788], [6.649, 9.308, 12.499], [0.844, 8.679, 10.269], [0.197, 8.783, 11.759], [10.468, 3.432, 12.618], [1.808, 2.898, 5.954], [3.081, 8.616, 6.814], [0.324, 0.068, 16.892], [2.064, 8.932, 22.682], [5.61, 0.114, 19.013], [5.564, 8.93, 22.678], [5.316, 7.781, 18.381], [0.394, 6.683, 18.497], [4.165, 7.424, 13.239], [3.815, 2.533, 22.244], [9.106, 2.628, 18.9], [3.776, 1.257, 18.553], [7.484, 2.889, 16.962], [9.098, 5.358, 19.036], [3.817, 4.002, 20.853], [7.316, 4.001, 20.862], [5.809, 4.203, 16.932], [2.073, 6.489, 22.626], [2.025, 5.404, 19.099], [0.314, 4.005, 20.865], [7.314, 2.528, 22.248], [10.143, 7.28, 12.144], [2.843, 8.434, 15.412], [9.064, 6.488, 22.633], [5.704, 9.359, 17.201], [0.293, 1.401, 18.484], [0.271, 8.048, 16.938], [9.096, 7.826, 18.757], [1.963, 0.099, 18.979], [2.068, 3.681, 22.674], [7.318, 1.276, 20.662], [2.553, 0.496, 12.657], [3.822, 6.53, 20.667], [0.306, 1.279, 20.667], [8.811, 9.342, 15.091], [5.567, 5.119, 21.15], [0.312, 9.251, 20.868], [7.317, 6.529, 20.671], [2.212, 2.504, 18.021], [3.813, 9.25, 20.861], [9.062, 3.68, 22.682], [9.092, 4.05, 17.474], [3.788, 6.338, 18.577], [3.816, 7.781, 22.254], [1.975, 9.24, 16.997], [0.314, 7.784, 22.261], [9.064, 5.12, 21.157], [9.1, 0.105, 18.888], [5.565, 1.236, 22.614], [7.314, 7.781, 22.258], [3.813, 1.275, 20.662], [7.501, 5.407, 17.023], [7.316, 9.248, 20.863], [5.566, 6.486, 22.627], [9.066, 9.223, 17.181], [0.313, 2.532, 22.252], [7.355, 8.094, 16.991], [5.565, 10.364, 21.145], [0.316, 6.531, 20.676], [9.062, 8.932, 22.686], [2.063, 10.368, 21.15], [5.562, 3.678, 22.674], [7.33, 6.75, 18.534], [3.844, 5.023, 17.034], [1.696, 1.251, 14.468], [5.283, 2.509, 18.065], [2.062, 1.24, 22.618], [9.062, 10.368, 21.151], [7.296, 1.501, 18.481], [2.067, 5.121, 21.152], [3.832, 10.341, 17.1], [9.06, 1.237, 22.625], [7.297, 0.128, 17.045], [5.664, 5.306, 18.963], [2.344, 7.791, 18.322], [5.776, 4.31, 14.998], [10.016, 3.393, 14.165], [10.208, 1.243, 14.877], [7.431, 8.167, 14.067], [0.33, 5.198, 17.056], [1.919, 3.858, 16.359], [7.268, 4.403, 13.428], [1.172, 9.46, 12.834], [10.457, 2.611, 16.736]]}, "structure_after_r2SCAN": {"cell_angstrom": [10.5, 10.5, 28.0], "elements": "O Si O Si O O Si Si O Si O Si O O O O Si O O O O Si Si O O O Si O O O O O Si O O O O Si O O O O Si O O Si Si Si O O O Si O O Si O O O O O O Si Si O O O O O Si Si Si Si O O O O O Hf O Hf O Hf O O O O Hf O O O Hf O O O Hf Hf O O O O O Hf O O O Hf O O O O O Hf Hf Hf Hf Hf Hf O O Hf O O O O Hf Hf O Hf O O Hf O Hf O O O O Hf Hf Hf O O O O O O O Bi Bi O Bi Bi O O", "tags": "1100011110000011101010000110011010101000100101000000110010011111111111001212111211112212122112111112212212221221121221222122121222221111221212111111111111", "positions_angstrom": [[5.61, 8.09, 15.023], [6.572, 2.032, 11.162], [5.775, 4.204, 5.575], [0.482, 7.724, 6.218], [7.397, 4.171, 7.585], [2.575, 3.725, 10.04], [6.15, 9.762, 11.211], [4.252, 8.346, 14.138], [6.192, 3.307, 12.042], [7.151, 4.893, 6.138], [1.87, 5.605, 8.454], [2.647, 4.184, 8.464], [4.549, 8.046, 6.476], [10.038, 4.964, 7.45], [6.806, 2.521, 9.642], [5.477, 6.069, 10.923], [6.041, 7.116, 9.867], [0.224, 9.252, 5.674], [7.591, 7.605, 9.669], [6.677, 8.81, 7.589], [5.525, 0.767, 11.427], [1.114, 0.074, 6.127], [10.056, 5.0, 5.819], [2.691, 8.866, 8.38], [0.391, 0.531, 7.495], [1.477, 3.811, 12.764], [2.738, 3.68, 11.675], [0.072, 7.45, 7.794], [1.223, 1.496, 5.346], [10.09, 5.957, 9.926], [9.544, 9.848, 11.726], [8.544, 4.627, 5.314], [2.549, 8.707, 9.99], [0.797, 4.043, 5.338], [3.377, 2.276, 12.055], [3.434, 2.932, 5.63], [7.172, 10.2, 10.005], [5.918, 7.465, 7.108], [4.088, 4.281, 7.729], [10.306, 6.548, 5.336], [4.259, 9.862, 13.601], [8.363, 1.619, 7.68], [0.286, 5.98, 8.475], [0.013, 1.802, 12.163], [2.669, 10.062, 6.18], [9.559, 6.053, 11.454], [9.507, 0.617, 8.302], [7.537, 9.067, 8.935], [5.611, 6.534, 8.4], [2.092, 7.518, 6.167], [8.942, 9.605, 8.407], [4.738, 3.371, 6.532], [8.021, 1.539, 11.772], [9.831, 1.185, 9.781], [7.131, 2.637, 8.07], [1.788, 3.089, 7.592], [9.681, 4.476, 11.945], [5.706, 2.26, 7.303], [6.842, 6.506, 6.17], [8.07, 6.383, 11.937], [3.103, 9.963, 10.828], [9.43, 0.921, 11.301], [4.042, 6.448, 11.612], [5.363, 8.561, 10.386], [3.498, 5.034, 12.098], [3.066, 7.25, 10.587], [6.865, 9.237, 12.535], [0.945, 8.719, 10.301], [0.325, 8.806, 11.784], [10.437, 3.331, 12.819], [1.808, 2.898, 5.954], [3.081, 8.616, 6.814], [0.683, -0.681, 16.476], [2.443, 8.029, 22.309], [5.988, -0.777, 18.683], [5.943, 8.027, 22.305], [5.726, 6.866, 18.04], [0.746, 5.788, 18.114], [4.375, 7.308, 12.915], [4.194, 1.629, 21.871], [9.504, 1.789, 18.494], [4.14, 0.393, 18.222], [7.832, 2.007, 16.647], [9.442, 4.466, 18.622], [4.196, 3.099, 20.48], [7.695, 3.098, 20.489], [6.139, 3.274, 16.747], [2.452, 5.586, 22.253], [2.39, 4.505, 18.724], [0.692, 3.102, 20.492], [7.692, 1.625, 21.875], [10.424, 7.274, 12.195], [2.939, 7.974, 14.993], [9.442, 5.585, 22.26], [6.075, 8.507, 16.939], [0.664, 0.624, 18.121], [0.626, 7.264, 16.664], [9.428, 6.95, 18.402], [2.306, -0.776, 18.624], [2.446, 2.778, 22.301], [7.697, 0.372, 20.289], [2.979, 0.419, 12.595], [4.201, 5.627, 20.294], [0.685, 0.376, 20.294], [9.338, 8.74, 14.76], [5.946, 4.216, 20.777], [0.69, 8.347, 20.495], [7.696, 5.625, 20.298], [2.606, 1.605, 17.616], [4.192, 8.347, 20.488], [9.441, 2.776, 22.309], [9.442, 3.228, 16.978], [4.148, 5.45, 18.208], [4.194, 6.878, 21.881], [2.292, 8.466, 16.762], [0.693, 6.88, 21.888], [9.443, 4.217, 20.784], [9.514, -0.757, 18.528], [5.944, 0.333, 22.241], [7.693, 6.877, 21.885], [4.192, 0.372, 20.289], [7.787, 4.553, 16.593], [7.695, 8.344, 20.49], [5.944, 5.583, 22.254], [9.418, 8.393, 16.855], [0.691, 1.629, 21.879], [7.734, 7.255, 16.575], [5.944, 9.461, 20.772], [0.695, 5.628, 20.303], [9.441, 8.028, 22.313], [2.441, 9.464, 20.778], [5.94, 2.775, 22.301], [7.7, 5.87, 18.14], [4.266, 4.164, 16.687], [2.025, 1.108, 14.357], [5.689, 1.622, 17.876], [2.441, 0.337, 22.245], [9.441, 9.465, 20.778], [7.706, 0.646, 18.146], [2.446, 4.218, 20.779], [4.195, 9.472, 16.834], [9.439, 0.334, 22.252], [7.67, -0.728, 16.722], [6.048, 4.404, 18.634], [2.744, 6.885, 17.904], [6.005, 3.155, 14.794], [9.589, 3.165, 14.201], [10.551, 0.34, 14.528], [7.687, 7.753, 13.763], [0.652, 4.419, 16.632], [2.25, 2.933, 15.886], [7.329, 4.063, 13.573], [1.288, 9.585, 12.852], [10.852, 1.834, 16.378]]}, "run_times": ["melt and quench of 2 cells with the learned potential PET-MAD, 64 runs (154 atoms): 1,754 to 5,091 s each on 4 vCPUs (AMD EPYC, Intel Xeon).", "r²SCAN relaxation, 128 runs (154 atoms): 95 to 1,143 s each on 16 vCPUs (AMD EPYC, Intel Xeon).", "HSE06 single point, 4 runs (154 atoms): 344 to 1,081 s each on 16 vCPUs (AMD EPYC, Intel Xeon)."]}